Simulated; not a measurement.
{"what": "The least recoil energy that knocks Zn off a surface, as in sputtering and in the ion step of plasma atomic layer etching", "surface": "bare wurtzite ZnO(10-10)", "kick": "It's given to the Zn atom, along the outward normal.", "series": "Other records change the material, its ending, the modifier, its coverage, the kicked atoms or the angle.", "method": "Born–Oppenheimer molecular dynamics in plane-wave PAW DFT, with r²SCAN in VASP, a cutoff of 400 eV and no dipole correction. It has Γ alone, Gaussian smearing of 0.08 eV, whose free energy it follows, and the PAW files O and Zn.", "search": "The kicked atoms are given one common velocity, and the rest start still, at 0 K. Velocity Verlet moves them on VASP's forces, with no thermostat and a time step that keeps each move under about 0.1 Å. As bonds stretch, the electrons are solved again from spin-polarised starts, and a lower state is taken. A trial near the threshold then goes back to about where that state became the lower. The energy that it still gains is added to the outward motion of the kicked atoms and their ligands. A trial ends once the leading atom has turned back, or has come clear, with whatever it carries, by 2.5 Å more than the covalent radii's sum and at least 4 Å, or by 0.8 Å less once it's over the whole slab and pulled by under 0.2 eV/Å. One that does neither in 1.6 ps or 700 steps, or that nears the slab's next image, counts as not leaving. One that is clear counts as leaving if it has energy to spare. That is its kinetic energy along the normal, less the binding that remains and the numerical drift of the total energy, of which a hot molecule, or one with atoms that weren't kicked, is charged only its rise's share. The binding comes from the slab and the fragment calculated apart, each neutral and as it stands. Kicks are tried until one that takes it off and one that doesn't lie within 6%. That assumes that a stronger kick never does less, which can fail where the atom runs into others or can take them with it. Where that seemed likely, a weaker kick was tried too.", "limits": "This is one site and one direction, and counts only the first flight. What leaves is taken to be neutral, and the electrons stay in their lowest state that was found. Their total spin is free to change, which a real flight may be too quick for, and would then cost more. There are no vibrations, which would spread the threshold, and no spin–orbit coupling, which would lower it for a heavy open-shell atom. It isn't the ion energy at which sputtering begins, since an ion passes on only part of its energy, and that has to be turned outwards.", "check_against_measurements": "Three thresholds in r²SCAN were checked against electron-beam damage. A threshold's largest part is the energy to free an atom, which was checked by 24 elements' cohesive energies, without zero-point or spin–orbit terms. In r²SCAN those are a mean of 0.36 eV (6%) off, and the differences between elements 0.51 eV (25%), of which 94% have the right sign. The three thresholds meet the marks that were set beforehand, and those differences miss theirs, of 20%. Neither check has a surface of this sort, so it's unchecked.", "slab": "Zn₆₄O₆₄, over 134 Å². The slab was cut from the bulk crystal, with 4 bilayers, of which the lowest 2 are held. Its back is bare and relaxed. Its lattice is r²SCAN+rVV10's, from our DFT code. Its free atoms were relaxed in r²SCAN in VASP, to a largest force of 0.03 eV/Å.", "threshold_in_r²SCAN": {"eV": 14.0, "between_eV": [13.95, 14.72], "found": "where the spare energy vanishes, by interpolation", "the_Zn_leaves_just_above_it_as": "Zn", "ratio_to_the_frozen_removal_energy": 1.8, "note": "After a kick of 13.95 eV, Zn comes clear, but too slowly along the normal to get away. It then still has 0.9 eV of sideways motion, and wasn't followed further, so it might bounce off, and a kick under this threshold remove it in the end."}, "the_kicked_atoms": {"about": "In r²SCAN, before the kick. Bonds are judged by distance, up to 1.25 times the covalent radii's sum, but none is counted between a compound's cations, and only one for an H on a non-metal. Bader's charges scatter by about 0.1 e between like atoms.", "kicked_mass_Da": 65.4, "depth_of_the_Zn_under_the_highest_atom_Å": 0.84, "bonds_to_the_rest_Å": {"Zn–O": [1.91, 1.92, 1.98, 2.05]}, "in_the_way": "Going straight, a kicked Zn would pass 1.72 Å from O 126. They're 1.91 Å apart at rest, and their covalent radii sum to 1.88.", "Bader_charges_e": {"the_kicked_Zn": 1.27, "mean_of_the_atoms_that_hold_it": {"O": -1.24}}, "the_slab's_gap_on_these_k_points_eV": 1.25}, "frozen_removal_energy": {"about": "The energy to take the kicked atoms far away with every atom frozen, theirs and the slab's, as single points on the r²SCAN structure. The slab and the free atoms are each neutral, and each the lowest that a few starting spins led to. The other methods start from r²SCAN's electronic states, and only rVV10 has long-range dispersion. Nothing relaxes, so it's more than a desorption energy.", "eV": {"r²SCAN": 7.75, "r²SCAN+rVV10": 7.99, "PBEsol": 7.49, "RPBE": 5.84, "HSE06": 7.73}, "the_methods": "agree that it costs energy", "spread_eV": 2.15, "spread_%_of_r²SCAN's": 27.7, "moments_in_r²SCAN_μB": {"free Zn": 0, "the slab that is left": 1.94}}, "trials_in_r²SCAN": [{"kick_eV": 11.16, "outcome": "the Zn turned back", "after_fs": 204, "steps_calculated": 83, "highest_rise_Å": 4.26, "gained_by_changes_of_spin_state_eV": 0.02, "drift_of_the_total_energy_%_of_the_kick": 1.5}, {"kick_eV": 13.95, "outcome": "Zn comes clear, but would fall back", "after_fs": 264, "steps_calculated": 109, "highest_rise_Å": 6.21, "kinetic_energy_along_the_normal_eV": 0.2, "binding_that_remains_eV": 0.09, "spare_eV": -0.01, "gained_by_changes_of_spin_state_eV": 0.05, "drift_of_the_total_energy_%_of_the_kick": 0.9}, {"kick_eV": 14.72, "outcome": "Zn leaves", "after_fs": 167, "steps_calculated": 80, "highest_rise_Å": 6.16, "kinetic_energy_along_the_normal_eV": 1.74, "binding_that_remains_eV": 0.05, "spare_eV": 1.54, "gained_by_changes_of_spin_state_eV": 0.16, "drift_of_the_total_energy_%_of_the_kick": 1.0}], "the_slowest_flight_that_left": {"about": "In r²SCAN, after the kick of 14.72 eV. The rise, the kinetic energy and the pull are along the normal, for the centre of mass of the kicked atoms with any ligands that hung on them, less any that have broken away. Their moment is that within the PAW spheres, which hold only part of it.", "columns": ["fs", "rise_Å", "kinetic_energy_eV", "the_cell's_potential_energy_eV", "pull_back_eV_per_Å", "moment_μB"], "rows": [[8.18, 0.53, 14.11, 0.59, 1.72, 0.0], [16.66, 1.07, 13.21, 1.21, 1.85, 0.0], [23.97, 1.52, 12.11, 2.15, 3.09, 0.0], [33.31, 2.06, 10.13, 3.6, 4.15, 0.0], [41.88, 2.5, 8.2, 5.14, 4.51, 0.0], [53.62, 3.03, 6.0, 7.15, 2.49, 0.3], [67.01, 3.56, 4.67, 8.35, 2.68, 0.32], [79.61, 4.0, 3.47, 8.87, 2.74, 0.34], [97.02, 4.5, 2.28, 10.37, 1.9, 0.28], [118.01, 5.02, 1.91, 10.13, 0.53, 0.0], [140.33, 5.54, 1.88, 10.35, 0.19, 0.0], [161.32, 6.02, 1.76, 11.29, 0.13, 0.0]], "hardest_pull_eV_per_Å": 4.7, "at_a_rise_of_Å": 2.77, "as_Zn_comes_clear": {"angle_from_the_normal_deg": 28, "kinetic_energy_of_its_sideways_motion_eV": 0.5, "kinetic_energy_of_the_slab_eV": 1.55, "largest_move_of_an_atom_of_the_slab_Å": 2.31}}, "least_energy_of_a_particle_that_could_give_the_kick": {"about": "By the kinematics of one elastic head-on collision, from the r²SCAN threshold. They hold only for one direct hit from behind the atom, as by an electron that has crossed a thin foil, and aren't thresholds for a plasma's ions.", "an_ion_eV": {"He": 64.2, "Ne": 19.4, "Ar": 14.8, "Kr": 14.2, "Xe": 15.7}, "an_electron_keV": 317.0}, "tests_of_the_method": {"The frozen removal energy in r²SCAN on a shifted 2×2 mesh": {"eV": 7.8, "difference_eV": 0.05, "difference_%": 0.7}}, "structure": {"about": "In Å, with atoms counted from 0.", "cell": [[12.903, 0.0, 0.0], [0.0, 10.392, 0.0], [0.0, 0.0, 23.3]], "symbols": ["Zn", "Zn", "Zn", "Zn", "Zn", "Zn", "Zn", "Zn", "O", "O", "O", "O", "O", "O", "O", "O", "Zn", "Zn", "Zn", "Zn", "Zn", "Zn", "Zn", "Zn", "O", "O", "O", "O", "O", "O", "O", "O", "Zn", "Zn", "Zn", "Zn", "Zn", "Zn", "Zn", "Zn", "O", "O", "O", "O", "O", "O", "O", "O", "Zn", "Zn", "Zn", "Zn", "Zn", "Zn", "Zn", "Zn", "O", "O", "O", "O", "O", "O", "O", "O", "Zn", "Zn", "Zn", "Zn", "Zn", "Zn", "Zn", "Zn", "O", "O", "O", "O", "O", "O", "O", "O", "Zn", "Zn", "Zn", "Zn", "Zn", "Zn", "Zn", "Zn", "O", "O", "O", "O", "O", "O", "O", "O", "Zn", "Zn", "Zn", "Zn", "Zn", "Zn", "Zn", "Zn", "O", "O", "O", "O", "O", "O", "O", "O", "Zn", "Zn", "Zn", "Zn", "Zn", "Zn", "Zn", "Zn", "O", "O", "O", "O", "O", "O", "O", "O"], "positions": [[1.607, 5.359, 2.344], [1.607, 0.163, 2.344], [4.833, 5.359, 2.344], [4.833, 0.163, 2.344], [8.059, 5.359, 2.344], [8.059, 0.163, 2.344], [11.284, 5.359, 2.344], [11.284, 0.163, 2.344], [1.611, 1.972, 2.0], [1.611, 7.168, 2.0], [4.837, 1.972, 2.0], [4.837, 7.168, 2.0], [8.062, 1.972, 2.0], [8.062, 7.168, 2.0], [11.288, 1.972, 2.0], [11.288, 7.168, 2.0], [12.901, 2.578, 2.815], [12.901, 7.774, 2.815], [3.224, 2.578, 2.815], [3.224, 7.774, 2.815], [6.45, 2.578, 2.815], [6.45, 7.774, 2.815], [9.676, 2.578, 2.815], [9.676, 7.774, 2.815], [12.897, 4.541, 2.964], [12.897, 9.737, 2.964], [3.22, 4.541, 2.964], [3.22, 9.737, 2.964], [6.446, 4.541, 2.964], [6.446, 9.737, 2.964], [9.672, 4.541, 2.964], [9.672, 9.737, 2.964], [-0.001, 5.179, 4.878], [-0.001, 10.376, 4.878], [3.225, 5.179, 4.878], [3.225, 10.376, 4.878], [6.45, 5.179, 4.878], [6.45, 10.376, 4.878], [9.676, 5.179, 4.878], [9.676, 10.376, 4.878], [0.003, 1.941, 4.765], [0.003, 7.137, 4.765], [3.228, 1.941, 4.765], [3.228, 7.137, 4.765], [6.454, 1.941, 4.765], [6.454, 7.137, 4.765], [9.68, 1.941, 4.765], [9.68, 7.137, 4.765], [1.616, 2.556, 5.675], [1.616, 7.752, 5.675], [4.841, 2.556, 5.675], [4.841, 7.752, 5.675], [8.067, 2.556, 5.675], [8.067, 7.752, 5.675], [11.293, 2.556, 5.675], [11.293, 7.752, 5.675], [1.612, 4.53, 5.758], [1.612, 9.726, 5.758], [4.838, 4.53, 5.758], [4.838, 9.726, 5.758], [8.064, 4.53, 5.758], [8.064, 9.726, 5.758], [11.289, 4.53, 5.758], [11.289, 9.726, 5.758], [1.612, 5.161, 7.647], [1.612, 10.357, 7.647], [4.838, 5.161, 7.646], [4.838, 10.357, 7.647], [8.063, 5.161, 7.647], [8.063, 10.358, 7.647], [11.289, 5.161, 7.647], [11.289, 10.357, 7.647], [1.612, 1.941, 7.566], [1.612, 7.137, 7.566], [4.837, 1.94, 7.566], [4.838, 7.137, 7.566], [8.063, 1.941, 7.566], [8.063, 7.136, 7.566], [11.289, 1.941, 7.565], [11.289, 7.137, 7.566], [-0.001, 2.588, 8.458], [-0.001, 7.785, 8.458], [3.225, 2.588, 8.458], [3.225, 7.785, 8.458], [6.45, 2.588, 8.457], [6.451, 7.784, 8.458], [9.677, 2.589, 8.457], [9.676, 7.784, 8.458], [-0.001, 4.548, 8.571], [-0.001, 9.744, 8.571], [3.225, 4.547, 8.571], [3.225, 9.744, 8.571], [6.45, 4.548, 8.571], [6.451, 9.744, 8.571], [9.676, 4.548, 8.571], [9.676, 9.743, 8.571], [12.902, 5.169, 10.527], [-0.001, 10.365, 10.527], [3.225, 5.169, 10.527], [3.225, 10.365, 10.527], [6.452, 5.169, 10.527], [6.45, 10.365, 10.527], [9.676, 5.169, 10.527], [9.677, 10.365, 10.527], [-0.002, 1.943, 10.379], [12.902, 7.139, 10.379], [3.225, 1.943, 10.379], [3.224, 7.139, 10.379], [6.449, 1.943, 10.378], [6.451, 7.139, 10.379], [9.677, 1.943, 10.378], [9.675, 7.139, 10.379], [1.611, 2.751, 11.026], [1.612, 7.949, 11.026], [4.837, 2.754, 11.026], [4.838, 7.946, 11.026], [8.063, 2.749, 11.026], [8.063, 7.95, 11.025], [11.289, 2.753, 11.025], [11.289, 7.947, 11.026], [1.612, 4.568, 11.366], [1.612, 9.766, 11.366], [4.838, 4.57, 11.367], [4.838, 9.763, 11.366], [8.064, 4.566, 11.364], [8.063, 9.767, 11.367], [11.289, 4.57, 11.367], [11.29, 9.764, 11.366]], "held_atoms": [0, 1, 2, 3, 4, 5, 6, 7, 8, 9, 10, 11, 12, 13, 14, 15, 16, 17, 18, 19, 20, 21, 22, 23, 24, 25, 26, 27, 28, 29, 30, 31, 32, 33, 34, 35, 36, 37, 38, 39, 40, 41, 42, 43, 44, 45, 46, 47, 48, 49, 50, 51, 52, 53, 54, 55, 56, 57, 58, 59, 60, 61, 62, 63], "kicked_atoms": [96], "direction_of_the_kick": [0, 0, 1], "moves_of_over_0.2_Å_by_the_end_of_the_trial_at_14.72_eV": {"Zn 82": [-0.16, -0.01, 0.17], "Zn 86": [0.16, -0.01, 0.17], "O 88": [-0.01, -0.15, -0.23], "Zn 96": [0.0, -1.11, 6.16], "Zn 97": [0.0, 0.32, 0.06], "Zn 98": [0.17, 0.05, -0.1], "Zn 99": [-0.13, 0.23, 0.05], "Zn 102": [-0.18, 0.05, -0.1], "Zn 103": [0.13, 0.23, 0.05], "O 104": [0.0, 0.31, 0.12], "O 105": [0.0, -0.32, 0.33], "O 106": [-0.31, 0.29, 0.26], "O 110": [0.3, 0.29, 0.27], "Zn 112": [-0.22, 0.24, 0.66], "Zn 113": [-0.19, 0.01, 0.11], "Zn 118": [0.22, 0.24, 0.66], "Zn 119": [0.18, 0.02, 0.11], "O 120": [-0.67, -1.11, 1.91], "O 123": [-0.08, 0.11, -0.16], "O 125": [0.07, 0.1, -0.16], "O 126": [0.66, -1.12, 1.91]}}, "run_times": ["r²SCAN relaxation in VASP (128 atoms): 936 s on 32 vCPUs (AMD EPYC).", "single point in VASP (r²SCAN), 6 runs (127 to 128 atoms): 194 to 1,084 s each on 32 vCPUs (AMD EPYC, Intel Xeon).", "single points of a free atom or molecule in VASP, in several spin states (r²SCAN) (1 atoms): 25 s on 16 vCPUs (AMD EPYC).", "a leg of a r²SCAN trajectory in VASP, 15 runs (128 atoms): 1,074 to 7,978 s each on 32 vCPUs (AMD EPYC, Intel Xeon).", "single points in VASP (r²SCAN, r²SCAN+rVV10, PBEsol, RPBE), 2 runs (127 to 128 atoms): 1,244 to 1,710 s each on 32 vCPUs (AMD EPYC).", "single points of a free atom or molecule in VASP, in several spin states (r²SCAN, r²SCAN+rVV10, PBEsol, RPBE) (1 atoms): 69 s on 16 vCPUs (AMD EPYC).", "r²SCAN single point in VASP, with Bader's charges by critic2 (128 atoms): 149 s on 32 vCPUs (AMD EPYC).", "single points in VASP (r²SCAN, HSE06), 2 runs (127 to 128 atoms): 1,143 to 4,097 s each on 32 vCPUs (AMD EPYC).", "single points of a free atom or molecule in VASP, in several spin states (r²SCAN, HSE06) (1 atoms): 53 s on 16 vCPUs (AMD EPYC)."]}